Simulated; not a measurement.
{"formula": "Ca2ScPt4Ge3", "space_group": "P-4m2", "property": "electric field gradients and quadrupole couplings", "method": {"name": "r²SCAN", "program": "dft", "known_error": "These runs use's own PAW data, which differ from the ground state's."}, "notes": ["The gradients are for atoms at rest. Vzz is the tensor's principal value of largest size. A coupling is the size of eQVzz/h, for the isotope's tabulated quadrupole moment Q (Stone, IAEA, INDC(NDS)-0833, 2021). A site's number counts its element's sites in the structure's order.", "Spin–orbit coupling is left out, which can move the gradients at and beside Pt. In our tests it moved some heavy elements' by next to nothing, and Bi's in Bi₂Se₃ by over half."], "caution": "Some of these results are doubtful; see the notes after them.", "structure": {"cell": {"a": 4.163, "c": 11.052}, "sites": [["Ca", "2g", 0, 0.5, 0.2636], ["Sc", "1a", 0, 0, 0], ["Pt", "1c", 0.5, 0.5, 0.5], ["Pt", "1d", 0, 0, 0.5], ["Pt", "2g", 0, 0.5, 0.8508], ["Ge", "1b", 0.5, 0.5, 0], ["Ge", "2g", 0, 0.5, 0.6311]], "relaxed_in": "r²SCAN", "starting_structure": "a calculated one from the Alexandria database"}, "values": {"sites": {"Ca": {"Vzz_1e21_V_per_m2": 1.16, "asymmetry": 0.5, "isotope": "43Ca", "quadrupole_coupling_size_MHz": 1.14, "highest_NQR_line_MHz": 0.239}, "Sc": {"Vzz_1e21_V_per_m2": 1.55, "asymmetry": 0.0, "isotope": "45Sc", "quadrupole_coupling_size_MHz": 8.23, "highest_NQR_line_MHz": 1.76}, "Pt1": {"Vzz_1e21_V_per_m2": 3.11, "asymmetry": 0.0, "Vzz_axis": "along c"}, "Pt2": {"Vzz_1e21_V_per_m2": 1.38, "asymmetry": 0.0, "Vzz_axis": "along c"}, "Pt3": {"Vzz_1e21_V_per_m2": 37.2, "asymmetry": 0.02, "Vzz_axis": "at right angles to c"}, "Ge1": {"Vzz_1e21_V_per_m2": 6.44, "asymmetry": 0.0, "isotope": "73Ge", "quadrupole_coupling_size_MHz": 30.5, "highest_NQR_line_MHz": 5.09}, "Ge2": {"Vzz_1e21_V_per_m2": -5.25, "asymmetry": 0.4, "isotope": "73Ge", "quadrupole_coupling_size_MHz": 24.9, "highest_NQR_line_MHz": 4.09}}}, "ground_state": {"method": "r²SCAN", "program": "dft", "energy_above_hull_meV_per_atom": 58, "magnetic_order": "none"}, "notes_on_the_results": {"notes": ["By Löwdin's projections in the DFT code, Pt1's d orbitals hold 9.00 electrons, and dxy + dx²−y² − (dxz + dyz)/2 − dz² is −0.05, with z along the axis of Vzz; Pt2's d orbitals hold 9.00 electrons, and dxy + dx²−y² − (dxz + dyz)/2 − dz² is −0.04, with z along the axis of Vzz; Pt3's d orbitals hold 9.03 electrons, and dxy + dx²−y² − (dxz + dyz)/2 − dz² is −0.03, with z along the axis of Vzz. These counts move charge from anions to cations, so they compare only between sites with like neighbours, and to about 0.03 electron. A positive imbalance makes Vzz more positive, but uneven p orbitals, which aren't counted, often outweigh it.", "The gradient at Pt1, Pt2 and Pt3 is what is left of large parts that cancel.", "At Ca, Sc, Ge1 and Ge2, a coarser mesh of k-points may change the gradient by up to a quarter, or by 0.04 × 10²¹ V/m² where it is small.", "We haven't compared a gradient at Pt1, Pt2 and Pt3 with measurement, so the known error doesn't cover it."]}, "run_times": {"this_property": ["r²SCAN single point with electric field gradients (10 atoms, 1,960 k-points): 92 s on 4 vCPUs (Intel Xeon).", "r²SCAN single point with electric field gradients on a coarser k-mesh as a check (10 atoms, 968 k-points): 2.1 min on 4 vCPUs (Intel Xeon).", "r²SCAN single point (10 atoms, 432 k-points): 45 s on 4 vCPUs (AMD EPYC).", "Together these used 18 vCPU-minutes."]}}